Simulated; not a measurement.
{"material": "Zr₃In on Ge(001)", "family": "metallic compounds on silicon and germanium", "design": {"semiconductor": "Ge", "face": "(001)", "contact": "Zr3In"}, "name": "Zr₃In on Ge(001)", "semiconductor": "Ge", "semiconductor_face": "(001)", "contact": "Zr3In", "contact_structure": "relaxed from COD 1539279", "contact_space_group": "Pm-3m", "spin": "none, so any magnetic order is left out", "terminating_element": null, "segregated_element": null, "method": "Periodic cells of alternating semiconductor and contact, each with two interfaces and its own orientation of the contact, which takes the strain. The learned potential PET-MAD chose each cell's endings and arrangement. Our DFT code then relaxed all but the semiconductor's middle in r²SCAN (PAW, 480 eV). A barrier joins r²SCAN's Fermi level to the bulk's HSE06 band edges through the electrostatic potential in that middle, with spin–orbit coupling in the valence edge. It and the interface energy are means of the cell's two interfaces. The interface energy is against the bulk semiconductor and the strained contact, whose strain energy is the learned potential's, at the chemical potentials given, which are in the middle of any range that is left free, and against the pure element for any added atoms. That with no reservoir has each cell at the potentials that favour it least, of those that the two crystals allow. A relaxation has settled once its forces are under 0.12 eV/Å and the next step promises under 0.03 eV, or once they are under 0.35 eV/Å and two steps have gained under 0.03 eV.", "check_against_measurements": {"summary": "This method failed its comparison with measurements on such contacts. Against published barriers of 12 compound contacts on Si and Ge, half of them sputtered nitrides and most with one reading, it was 0.30 eV off (root mean square). The difference between two contacts was 0.36 eV off, which is worse than the 0.26 eV of predicting none, and had the right sign in only 7 of 18 pairs that differ by 0.2 eV or more. Three of the nitrides, including the worst miss, had an amorphous layer at the interface, which the calculation lacks, but it fails without them too. SiGe and interface energies are unchecked. So these values are this method's, and aren't known to be a real contact's.", "properties": {}}, "known_limit": "In the comparison with measurements, six of the seven contacts on Ge whose electron barriers were calculated under 0.35 eV measure 0.49 to 0.60 eV. So a low calculated electron barrier on Ge, or a high one for holes, is probably not a real contact's.", "notes": ["every interface is clean and at 0 K; the search lets the outer 3 to 4 Å of each crystal mix, which for a reactive metal can take up most or all of the contact, as that may be only 11 Å thick", "the search is short and can miss the lowest arrangement, and the barriers have no image lowering or band bending", "the k-mesh is shifted to leave out the zone's centre, so states at a band's very edge aren't sampled; a negative barrier means that the Fermi level lies in the band, and its size is rough", "VASP supplied the band edges' small steps from the k-mesh to the true extrema, and the spin–orbit shift"], "caution": "Some of these results are doubtful; see the notes after them.", "electron_barrier_eV": 0.32, "hole_barrier_eV": 0.33, "hse06_band_gap_eV": 0.65, "interface_energy_J_per_m2": -0.42, "interface_energy_with_no_reservoir_J_per_m2": -0.28, "values_are": "means over the cells", "cells_without_a_result": 0, "barrier_standard_error_eV": 0.14, "barrier_standard_error_is": "from the 0.14 eV by which such a contact's cells usually scatter", "chemical_potentials_against_the_elements_eV": {"Ge": 0.0, "Zr": -0.2, "In": -0.61}, "cells": [{"contact_face": "(100)", "contact_strains_percent": [0.5, 0.5], "area_angstrom2": 80.5, "formula": "Ge86In12Zr43", "electron_barrier_eV": 0.32, "hole_barrier_eV": 0.33, "interface_energy_J_per_m2": -0.42, "rough_electron_barriers_at_the_semiconductors_upper_and_lower_faces_from_the_field_in_its_middle_eV": [0.38, 0.26], "k_mesh": [4, 4, 1], "largest_force_eV_per_angstrom": 0.062, "relaxation_settled": true, "thickest_mixed_layer_angstrom": 3.1, "contact_atoms": 55, "contact_atoms_over_3.6_angstrom_from_the_semiconductors": 25, "structure_from_the_learned_potential": {"lattice_angstrom": [[4.013, 8.027, 0.0], [-8.027, 4.013, 0.0], [1.368, 2.77, 39.146]], "species": ["In", "In", "In", "In", "Zr", "Zr", "Zr", "Zr", "Ge", "Ge", "Ge", "Zr", "Ge", "Ge", "Zr", "Zr", "Ge", "Zr", "Zr", "Zr", "Ge", "Ge", "Zr", "Ge", "Ge", "Ge", "Ge", "Ge", "Ge", "Ge", "Ge", "Ge", "Ge", "Ge", "Ge", "Ge", "Ge", "Ge", "Ge", "Ge", "Ge", "Ge", "Ge", "Ge", "Ge", "Ge", "Ge", "Ge", "Ge", "Ge", "Ge", "Ge", "Ge", "Ge", "Ge", "Ge", "Ge", "Ge", "Ge", "Ge", "Ge", "Ge", "Ge", "Ge", "Ge", "Ge", "Ge", "Ge", "Ge", "Ge", "Ge", "Ge", "Ge", "Ge", "Ge", "Ge", "Ge", "Ge", "Ge", "Ge", "Ge", "Ge", "Ge", "Ge", "Ge", "Ge", "Ge", "Ge", "Ge", "Ge", "Ge", "Ge", "Ge", "Zr", "Ge", "Ge", "Ge", "Ge", "Ge", "Zr", "Ge", "Zr", "Zr", "Zr", "Zr", "Zr", "Zr", "Ge", "Ge", "Zr", "Zr", "In", "In", "In", "Zr", "Zr", "In", "Zr", "Zr", "Zr", "Zr", "Zr", "Zr", "Zr", "Zr", "In", "In", "In", "In", "Zr", "Zr", "Zr", "Zr", "Zr", "Zr", "Zr", "Zr", "Zr", "Zr", "Zr", "Zr"], "cartesian_positions_angstrom": [[-5.298, 7.44, -15.377], [0.632, 9.436, -15.361], [-3.424, 11.766, -15.176], [-1.236, 5.697, -15.118], [1.795, 6.439, -14.918], [-0.692, 2.652, -14.721], [-4.118, 4.347, -14.785], [-2.36, 8.787, -14.453], [-3.452, 6.541, -13.11], [-5.072, 8.715, -13.047], [-5.939, 3.206, -12.996], [-6.278, 5.987, -12.883], [0.196, 7.246, -12.902], [-2.094, 4.162, -12.729], [0.434, 9.835, -12.415], [3.451, 7.205, -12.158], [-0.767, 1.99, -11.957], [0.478, 4.747, -11.807], [-4.375, 4.541, -11.071], [-3.859, 7.942, -10.717], [-1.989, 10.048, -10.708], [-1.957, 5.732, -10.494], [-0.1, 7.683, -10.247], [-6.174, 6.339, -10.111], [-2.305, 1.971, -9.986], [2.169, 6.003, -9.974], [-6.021, 4.022, -8.796], [-2.074, 4.026, -8.642], [-2.072, 8.106, -8.471], [2.051, 8.009, -8.492], [2.02, 4.082, -8.449], [-4.074, 4.029, -7.194], [-7.925, 4.026, -7.182], [-0.078, 4.034, -7.153], [-0.013, 8.029, -7.065], [-4.012, 8.008, -7.013], [-0.007, 10.08, -5.7], [-4.011, 5.967, -5.669], [-4.001, 10.07, -5.683], [0.01, 2.022, -5.717], [-0.014, 6.001, -5.678], [2.007, 6.02, -4.257], [-2.007, 2.007, -4.257], [-2.007, 6.02, -4.257], [-2.007, 10.033, -4.257], [-6.02, 6.02, -4.257], [2.007, 8.027, -2.838], [-2.007, 4.013, -2.838], [-2.007, 8.027, -2.838], [-6.02, 4.013, -2.838], [-6.02, 8.027, -2.838], [-4.013, 8.027, -1.419], [0.0, 0.0, -1.419], [0.0, 4.013, -1.419], [0.0, 8.027, -1.419], [-4.013, 4.013, -1.419], [-4.013, 10.033, 0.0], [0.0, 2.007, 0.0], [0.0, 6.02, 0.0], [0.0, 10.033, 0.0], [-4.013, 6.02, 0.0], [-2.007, 6.02, 1.419], [-2.007, 10.033, 1.419], [-6.02, 6.02, 1.419], [2.007, 6.02, 1.419], [-2.007, 2.007, 1.419], [-2.007, 8.027, 2.838], [-6.02, 4.013, 2.838], [-6.02, 8.027, 2.838], [2.007, 8.027, 2.838], [-2.007, 4.013, 2.838], [0.0, 4.013, 4.257], [0.0, 8.027, 4.257], [-4.013, 4.013, 4.257], [-4.013, 8.027, 4.257], [0.0, 0.0, 4.257], [-0.032, 6.05, 5.624], [-0.037, 10.023, 5.694], [-3.962, 6.053, 5.751], [-4.028, 10.001, 5.726], [0.023, 1.977, 5.668], [-2.0, 2.009, 7.05], [1.911, 5.946, 7.073], [-1.925, 6.06, 7.18], [-6.009, 6.012, 7.153], [-2.015, 9.842, 7.201], [-1.43, 3.989, 8.385], [1.957, 8.011, 8.404], [1.086, 4.013, 8.429], [-5.826, 3.879, 8.469], [-1.85, 7.914, 8.888], [-4.031, 11.811, 9.731], [0.526, 8.105, 10.34], [-6.331, 5.876, 10.392], [-3.728, 6.674, 10.375], [-4.712, 3.33, 10.664], [-2.234, 4.25, 10.69], [-4.184, 9.532, 10.668], [1.435, 4.774, 10.727], [-1.795, 8.224, 11.694], [-0.78, 1.123, 11.883], [-2.855, 11.086, 12.413], [-0.242, 3.737, 12.604], [1.622, 6.91, 12.588], [-3.193, 2.162, 12.584], [-3.764, 5.256, 12.758], [-4.967, 8.079, 12.888], [-6.51, 5.61, 13.119], [-1.003, 6.272, 13.481], [-0.809, 1.224, 14.804], [-5.152, 3.348, 15.0], [0.138, 8.42, 15.018], [-4.099, 10.308, 15.058], [-2.064, 4.092, 15.073], [-2.917, 7.407, 15.084], [0.986, 5.276, 15.197], [-5.845, 6.422, 15.47], [-7.035, 4.275, 17.362], [-2.974, 2.249, 17.357], [-4.923, 8.41, 17.406], [-0.96, 6.346, 17.316], [2.042, 7.353, 17.345], [-1.937, 9.334, 17.333], [-0.047, 3.287, 17.364], [-3.89, 5.242, 17.366], [-3.968, 10.327, 19.62], [0.052, 8.311, 19.57], [-5.96, 6.329, 19.564], [-1.963, 4.31, 19.585], [-0.941, 1.288, 19.598], [-4.989, 3.305, 19.546], [1.037, 5.322, 19.557], [-2.938, 7.317, 19.563], [-6.911, 4.317, 21.834], [-3.007, 2.287, 21.729], [-4.971, 8.29, 21.811], [-0.944, 6.354, 21.835], [2.009, 7.328, 21.83], [-1.891, 9.316, 21.769], [0.042, 3.308, 21.767], [-4.007, 5.308, 21.799]]}, "structure_relaxed_in_r2scan": {"lattice_angstrom": [[4.013, 8.027, 0.0], [-8.027, 4.013, 0.0], [1.371, 2.812, 39.211]], "species": ["In", "In", "In", "In", "Zr", "Zr", "Zr", "Zr", "Ge", "Ge", "Ge", "Zr", "Ge", "Ge", "Zr", "Zr", "Ge", "Zr", "Zr", "Zr", "Ge", "Ge", "Zr", "Ge", "Ge", "Ge", "Ge", "Ge", "Ge", "Ge", "Ge", "Ge", "Ge", "Ge", "Ge", "Ge", "Ge", "Ge", "Ge", "Ge", "Ge", "Ge", "Ge", "Ge", "Ge", "Ge", "Ge", "Ge", "Ge", "Ge", "Ge", "Ge", "Ge", "Ge", "Ge", "Ge", "Ge", "Ge", "Ge", "Ge", "Ge", "Ge", "Ge", "Ge", "Ge", "Ge", "Ge", "Ge", "Ge", "Ge", "Ge", "Ge", "Ge", "Ge", "Ge", "Ge", "Ge", "Ge", "Ge", "Ge", "Ge", "Ge", "Ge", "Ge", "Ge", "Ge", "Ge", "Ge", "Ge", "Ge", "Ge", "Ge", "Ge", "Zr", "Ge", "Ge", "Ge", "Ge", "Ge", "Zr", "Ge", "Zr", "Zr", "Zr", "Zr", "Zr", "Zr", "Ge", "Ge", "Zr", "Zr", "In", "In", "In", "Zr", "Zr", "In", "Zr", "Zr", "Zr", "Zr", "Zr", "Zr", "Zr", "Zr", "In", "In", "In", "In", "Zr", "Zr", "Zr", "Zr", "Zr", "Zr", "Zr", "Zr", "Zr", "Zr", "Zr", "Zr"], "cartesian_positions_angstrom": [[-5.353, 7.379, -15.375], [0.625, 9.414, -15.382], [-3.442, 11.692, -15.192], [-1.269, 5.628, -15.215], [1.763, 6.428, -14.874], [-0.713, 2.587, -14.697], [-4.136, 4.355, -14.769], [-2.366, 8.704, -14.441], [-3.492, 6.497, -13.057], [-5.169, 8.661, -13.032], [-5.898, 3.16, -12.997], [-6.267, 5.926, -12.817], [0.076, 7.187, -12.904], [-2.051, 4.133, -12.764], [0.443, 9.78, -12.455], [3.545, 7.077, -12.127], [-0.746, 1.884, -11.97], [0.449, 4.732, -11.678], [-4.271, 4.484, -11.015], [-3.832, 7.926, -10.725], [-1.976, 10.039, -10.709], [-1.942, 5.797, -10.436], [-0.112, 7.74, -10.209], [-6.11, 6.27, -10.076], [-2.296, 2.053, -10.036], [2.17, 6.067, -9.935], [-6.022, 3.992, -8.771], [-2.052, 4.044, -8.616], [-2.079, 8.057, -8.424], [2.036, 8.108, -8.467], [2.018, 4.085, -8.484], [-4.072, 4.023, -7.179], [-7.935, 4.039, -7.166], [-0.047, 4.041, -7.139], [-0.025, 8.033, -7.031], [-4.039, 8.02, -6.99], [-0.008, 10.08, -5.682], [-4.017, 5.97, -5.66], [-4.006, 10.079, -5.675], [0.015, 2.026, -5.709], [-0.01, 6.006, -5.666], [2.007, 6.02, -4.257], [-2.007, 2.007, -4.257], [-2.007, 6.02, -4.257], [-2.007, 10.033, -4.257], [-6.02, 6.02, -4.257], [2.007, 8.027, -2.838], [-2.007, 4.013, -2.838], [-2.007, 8.027, -2.838], [-6.02, 4.013, -2.838], [-6.02, 8.027, -2.838], [-4.013, 8.027, -1.419], [0.0, 0.0, -1.419], [0.0, 4.013, -1.419], [0.0, 8.027, -1.419], [-4.013, 4.013, -1.419], [-4.013, 10.033, 0.0], [0.0, 2.007, 0.0], [0.0, 6.02, 0.0], [0.0, 10.033, 0.0], [-4.013, 6.02, 0.0], [-2.007, 6.02, 1.419], [-2.007, 10.033, 1.419], [-6.02, 6.02, 1.419], [2.007, 6.02, 1.419], [-2.007, 2.007, 1.419], [-2.007, 8.027, 2.838], [-6.02, 4.013, 2.838], [-6.02, 8.027, 2.838], [2.007, 8.027, 2.838], [-2.007, 4.013, 2.838], [0.0, 4.013, 4.257], [0.0, 8.027, 4.257], [-4.013, 4.013, 4.257], [-4.013, 8.027, 4.257], [0.0, 0.0, 4.257], [-0.031, 6.05, 5.613], [-0.028, 10.019, 5.692], [-3.98, 6.048, 5.735], [-4.03, 10.009, 5.713], [0.026, 1.976, 5.65], [-1.981, 1.992, 7.034], [1.916, 5.988, 7.06], [-1.94, 6.05, 7.139], [-6.016, 6.015, 7.149], [-2.028, 9.828, 7.175], [-1.404, 3.986, 8.324], [1.988, 8.029, 8.433], [1.118, 4.056, 8.384], [-5.81, 3.881, 8.429], [-1.799, 7.883, 8.819], [-3.976, 11.752, 9.733], [0.699, 8.252, 10.447], [-6.298, 5.882, 10.392], [-3.792, 6.866, 10.236], [-4.615, 3.508, 10.619], [-2.044, 4.221, 10.655], [-4.197, 9.512, 10.705], [1.331, 4.74, 10.733], [-1.735, 8.161, 11.606], [-0.754, 1.12, 11.836], [-2.777, 11.04, 12.399], [-0.192, 3.69, 12.688], [1.659, 6.886, 12.611], [-3.239, 2.169, 12.562], [-3.65, 5.301, 12.605], [-4.955, 8.055, 12.866], [-6.425, 5.555, 13.091], [-0.957, 6.291, 13.474], [-0.807, 1.166, 14.732], [-5.133, 3.441, 14.953], [0.092, 8.434, 15.035], [-4.046, 10.271, 15.04], [-2.092, 4.118, 15.076], [-2.993, 7.357, 15.065], [1.005, 5.324, 15.246], [-5.962, 6.453, 15.464], [-7.023, 4.273, 17.371], [-3.014, 2.252, 17.366], [-4.937, 8.406, 17.405], [-0.984, 6.364, 17.326], [2.066, 7.388, 17.326], [-1.976, 9.31, 17.374], [-0.129, 3.259, 17.373], [-3.927, 5.244, 17.368], [-4.0, 10.335, 19.618], [0.04, 8.303, 19.586], [-5.996, 6.319, 19.572], [-1.994, 4.318, 19.608], [-0.956, 1.305, 19.647], [-5.005, 3.301, 19.571], [1.011, 5.307, 19.532], [-2.966, 7.308, 19.605], [-6.976, 4.296, 21.84], [-3.014, 2.287, 21.744], [-4.95, 8.289, 21.785], [-0.99, 6.368, 21.831], [1.983, 7.277, 21.814], [-1.932, 9.346, 21.756], [0.033, 3.337, 21.767], [-4.041, 5.282, 21.812]]}}], "notes_on_the_results": {"notes": ["at electron barriers under 0.28 eV the Fermi level is inside r²SCAN's own conduction band, whose electrons may hold the barrier up", "in its cell the two crystals have mixed, so the interface isn't abrupt: the barrier there is that of the mixed layer found, and not of the contact's own crystal and face, and the interface energy includes the heat of that reaction, as far as this thin cell and short search let it go", "the search could add or remove atoms at the chemical potentials given, as if from a reservoir, and the interface energy includes what that gained; had the two crystals been their only source, with pure elements left over, the same cells would give −0.28 J/m², or less if those elements reacted in turn"]}, "run_times": ["structure search with the learned potential PET-MAD (141 atoms): 814 s on 16 vCPUs (AMD EPYC).", "r²SCAN relaxation in our DFT code (141 atoms): 194 s on 16 vCPUs (AMD EPYC).", "r²SCAN single point in our DFT code (141 atoms): 498 s on 60 vCPUs (Intel Xeon)."]}